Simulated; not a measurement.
{"formula": "KGa2Cl7", "space_group": "Pna2_1", "property": "Bader charges", "method": {"name": "r²SCAN+rVV10, with Bader's analysis of the density", "program": "our DFT code", "known_error": "In our tests on over 100 crystals, our DFT code's and VASP's mean charges of an element differed by 0.01 e in the median, and by about 0.3 e at most, in perchlorates, where our DFT code's match a calculation with all the electrons."}, "notes": ["A Bader charge is not an oxidation state: in a salt it's usually smaller, and in an alloy it also counts how the atoms share the space.", "Our own script averages the atoms' charges, and gives any maximum of the density on a bond between two like atoms of a non-metal or metalloid to those atoms.", "The remaining notes are on the crystal's structure and ground state.", "The gap of a halide in r²SCAN+rVV10 is typically 25 to 35% too narrow, by our tests."], "caution": "The crystal's structure or ground state is in some doubt; see the notes after the results.", "values": {"mean_charges_e": {"K": 0.89, "Ga": 1.65, "Cl": -0.6}, "mean_basin_volumes_Å3": {"K": 22.1, "Ga": 10.7, "Cl": 32.2}}, "structure": {"cell": {"a": 11.636, "b": 8.72, "c": 10.643}, "sites": [["K", "4a", 0.1151, 0.1197, 0], ["Ga", "4a", 0.1114, 0.6196, 0.1395], ["Ga", "4a", 0.1748, 0.0719, 0.3828], ["Cl", "4a", 0.0054, 0.8102, 0.1979], ["Cl", "4a", 0.0102, 0.1683, 0.3335], ["Cl", "4a", 0.0261, 0.4628, 0.0145], ["Cl", "4a", 0.1604, 0.8665, 0.4968], ["Cl", "4a", 0.2084, 0.5103, 0.2863], ["Cl", "4a", 0.2091, 0.5537, 0.7264], ["Cl", "4a", 0.2462, 0.7488, 0.0184]], "relaxed_in": "r²SCAN+rVV10", "starting_structure": "a calculated one from the Open Quantum Materials Database"}, "ground_state": {"method": "r²SCAN+rVV10", "program": "our DFT code", "energy_above_hull_meV_per_atom": 0, "magnetic_order": "none"}, "notes_on_the_results": {"notes": ["The remaining notes are on the crystal's structure and ground state.", "Learned potentials relaxed some other structures of this formula and put them higher, and DFT didn't calculate them, so one may still be lower."]}, "run_times": {"this_property": ["Our DFT code, r²SCAN+rVV10 single point with Bader charges (40 atoms, 54 k-points): 58 s on 16 vCPUs (AMD EPYC)."]}}